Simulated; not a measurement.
{"material": "amorphous SiO₂/largely crystalline HfO₂ with an oxide layer of 50% Bi and 50% Sc, at 3.6×10¹⁴ cations/cm²", "family": "thinner and thicker dipole layers between amorphous silica and largely crystalline hafnia", "design": {"dopant": "Sc", "codopant": "Bi", "share": 50, "cations": 4}, "added_cations_1e14_per_cm2": {"Bi": 1.81, "Sc": 1.81}, "method": "Learned potentials made this structure. NEP89 quenched the two films, and PET-MAD relaxed them, and then, with every mass set to 25 u, melted the middle of the stack at 5000 K, held it at 3200 K for 4.5 ps, cooled it to 1400 K in 9 ps and then to 100 K, and relaxed it. r²SCAN at 500 eV (PAW, Γ point, dipole correction) then relaxed it for up to 12 steps, towards 0.12 eV/Å. Atoms tagged 0 stayed where the potentials put them, and those tagged 2 moved as one body. The undoped stacks' and crystalline oxides' values were calculated beforehand in the DFT code, with the same PAW files. A threshold shift is the vacuum step of a blank, which is the same stack with a layer of HfO₂, less this stack's. The blank's layer has as many cations as this one. What HSE06 adds to the blank is taken from a blank with eight. No cell was tested for whether bonds still join the silica to the hafnia.", "check_against_measurements": "At this dose the method failed its check. With La, Al and Y, mean shifts from the blank were 0.165 V off, where predicting no shift gives 0.166, though the three came out in the measured order. From the stack with no layer, which wasn't the check's zero, they were 0.05 V off. The measured values were interpolated or scaled from other doses, and the other elements and quantities are unchecked at this one. No measured shift was compared for Bi. Measured with Sc alone, in other stacks: −0.05 V for a whole film of its oxide, with fixed charge taken out (Adachi et al., ECS Transactions 11(4), 157, 2007).", "limits": "There is no silicon channel, gate metal or fixed charge, and the layer was put at the interface by hand. The potentials have no explicit long-range electrostatics. PET-MAD's energies favour large dipoles more than r²SCAN's do, so it probably exaggerates differences between layers. The slab's free faces can set its gap. The melt's height is fixed by an assumed volume for each oxide, which the added thickness mostly repeats.", "note": "This is one small glass. Its step scatters from glass to glass by 0.6 to 1.2 V, depending on the layer, so only the mean of many is a prediction. A state's shares are as the DFT code divides it among the atoms, and another division would give other shares.", "zero_of_the_shifts": "The blank only adds HfO₂ to HfO₂, which should shift nothing, yet its vacuum step lies 0.21 ± 0.05 V from that of the stack with no layer, for an unknown cause. So the zero of these shifts is unsure by about that much, and those from the blank were mostly more negative than the measured ones.", "threshold_shift_of_all_cells_V": {"mean": -0.332, "standard_error": 0.062, "cells": 126, "mean_from_the_stack_with_no_layer": -0.119}, "r2SCAN": {"vacuum_step_hafnia_less_silica_eV": -1.312, "slab_gap_eV": 3.045, "highest_filled_state_shares": {"O": 0.95, "Si": 0.0, "Hf": 0.04, "Sc": 0.0, "Bi": 0.0}, "lowest_empty_state_shares": {"O": 0.38, "Si": 0.01, "Hf": 0.03, "Sc": 0.0, "Bi": 0.57}, "threshold_shift_V": 0.123, "largest_force_left_eV_per_angstrom": 0.092, "dopants": {"Bi": {"effective_coordination_number": 3.91, "oxygen_bond_angstrom": 2.284, "share_of_its_oxygens_on_Si": 0.11, "share_of_its_oxygens_on_Hf": 0.89}, "Sc": {"effective_coordination_number": 4.07, "oxygen_bond_angstrom": 2.026, "share_of_its_oxygens_on_Si": 0.62, "share_of_its_oxygens_on_Hf": 0.88}}, "Si_O_Si_bridges": 39, "oxygens_on_one_Si": 18, "O_O_bonds": 0}, "structure_from_the_learned_potentials": {"cell_angstrom": [10.5, 10.5, 28.0], "elements": "O O Si O O O O O O O Si O O O Si Si O O Si Si O O Si Si O O Si O Si Si O Si Si Si Si Si O Si Si O Si O Si O O O O O Si O O O O O O Si O O O O O O O Si O O Si O O O O O O Hf Hf Hf O O O Hf O O O O O Hf O O O Hf Hf Hf O O O Hf O O O O O Hf O O O O O O O Hf O O O O Hf O Hf O O Hf Hf O O O Hf O O O O O Hf O Hf Hf Hf Hf O Hf O O O Hf O Hf Sc O Bi O O O O Bi Sc O", "tags": "1010001011010010111101101000001110001111111110101111000010000010000101112211222121112211111212222121121221212212111112122111222222211112111222211111111111", "positions_angstrom": [[8.285, 9.202, 9.915], [10.096, 2.97, 6.122], [1.184, 9.837, 11.262], [10.276, 7.886, 8.246], [8.275, 9.634, 7.602], [0.673, 5.413, 7.364], [8.556, 0.244, 16.652], [6.567, 9.819, 5.457], [1.373, 6.664, 9.828], [0.323, 5.599, 16.447], [7.968, 6.648, 6.471], [7.459, 5.163, 12.908], [10.433, 0.871, 7.667], [6.603, 4.826, 8.463], [6.654, 6.468, 12.28], [10.237, 1.318, 6.112], [2.73, 4.99, 13.74], [9.422, 4.725, 14.328], [5.19, 1.978, 10.076], [6.652, 7.886, 15.696], [8.426, 7.992, 5.615], [10.306, 9.406, 11.9], [8.809, 3.223, 17.946], [3.906, 7.888, 8.021], [3.143, 6.089, 11.452], [9.047, 0.356, 5.488], [1.273, 0.52, 8.498], [5.052, 3.951, 6.642], [8.095, 9.594, 5.989], [8.754, 8.41, 8.554], [9.712, 4.051, 19.072], [2.665, 7.379, 10.591], [1.465, 2.27, 10.905], [2.573, 0.771, 5.958], [4.541, 2.48, 7.092], [5.128, 10.182, 6.122], [6.365, 6.029, 10.743], [10.185, 4.269, 15.656], [7.693, 0.211, 10.382], [7.907, 7.524, 12.34], [6.759, 4.627, 10.051], [8.251, 4.166, 10.511], [2.151, 5.023, 12.224], [2.355, 3.466, 11.605], [6.863, 8.399, 17.27], [2.347, 10.496, 7.394], [8.622, 1.48, 9.882], [4.578, 6.407, 7.872], [9.22, 2.988, 9.952], [10.47, 2.874, 10.962], [5.337, 6.782, 13.101], [5.867, 3.378, 10.546], [7.896, 7.128, 8.04], [5.435, 1.147, 6.804], [3.135, 2.264, 6.296], [9.962, 4.317, 7.084], [6.222, 0.721, 9.798], [4.354, 2.448, 8.699], [2.32, 7.533, 7.782], [6.473, 6.124, 6.114], [8.878, 5.3, 6.361], [1.109, 0.936, 5.277], [3.832, 8.085, 9.649], [0.96, 6.769, 8.258], [9.624, 3.639, 8.531], [4.681, 8.892, 7.008], [5.628, 5.337, 7.265], [1.742, 1.861, 9.34], [3.78, 10.468, 5.198], [7.667, 0.04, 11.988], [0.63, 5.491, 12.18], [1.044, 9.906, 9.629], [5.767, 5.615, 20.791], [7.022, 2.113, 22.372], [7.247, 4.417, 14.747], [6.951, 0.654, 15.432], [8.49, 5.617, 20.978], [5.767, 2.114, 20.79], [5.73, 0.364, 22.747], [3.623, 5.578, 18.42], [5.728, 7.37, 22.747], [7.019, 10.381, 18.91], [8.736, 4.089, 16.56], [1.859, 4.274, 18.572], [0.475, 3.866, 22.739], [9.606, 7.366, 21.265], [4.031, 5.594, 16.581], [9.647, 7.445, 19.0], [5.272, 4.249, 14.423], [3.563, 9.51, 15.321], [8.795, 9.32, 13.14], [7.024, 9.112, 22.372], [4.926, 0.371, 14.403], [3.242, 2.116, 20.987], [5.77, 9.111, 20.789], [9.604, 3.866, 21.264], [0.476, 0.365, 22.74], [7.336, 9.085, 14.78], [8.492, 9.115, 20.979], [4.516, 3.735, 19.031], [3.706, 9.345, 17.278], [4.354, 7.368, 21.277], [9.962, 2.133, 17.623], [8.171, 7.364, 22.795], [2.916, 3.866, 22.799], [1.976, 6.919, 18.351], [5.728, 3.868, 22.748], [9.566, 0.276, 14.311], [8.169, 3.866, 22.791], [1.766, 9.114, 22.372], [9.948, 0.138, 19.197], [0.474, 7.366, 22.74], [0.292, 9.168, 16.821], [1.854, 1.028, 17.836], [4.168, 6.083, 14.62], [1.619, 0.862, 11.747], [1.052, 2.458, 18.8], [0.518, 5.61, 20.783], [4.549, 7.342, 19.128], [1.768, 5.613, 22.371], [7.023, 5.616, 22.372], [7.104, 6.352, 15.496], [4.437, 0.399, 19.229], [7.313, 2.399, 14.696], [9.605, 0.366, 21.266], [3.239, 9.118, 20.986], [2.915, 0.366, 22.802], [3.24, 5.617, 20.985], [0.514, 2.114, 20.785], [8.171, 0.364, 22.794], [4.356, 0.366, 21.278], [5.062, 7.982, 15.395], [5.357, 9.167, 18.577], [8.648, 9.538, 18.23], [5.613, 2.009, 18.664], [4.356, 3.868, 21.275], [1.931, 0.136, 15.115], [0.161, 0.808, 15.819], [7.37, 2.886, 18.435], [0.516, 9.111, 20.784], [8.488, 2.115, 20.978], [1.768, 2.115, 22.371], [2.914, 7.366, 22.8], [0.353, 5.89, 18.596], [9.46, 6.109, 12.886], [9.949, 7.666, 14.104], [1.67, 9.427, 18.543], [2.593, 7.73, 14.877], [4.382, 1.553, 11.431], [0.487, 2.893, 15.487], [2.24, 8.631, 11.558], [4.177, 2.206, 13.433], [0.731, 7.579, 15.535], [5.723, 1.138, 16.874]]}, "structure_after_r2SCAN": {"cell_angstrom": [10.5, 10.5, 28.0], "elements": "O O Si O O O O O O O Si O O O Si Si O O Si Si O O Si Si O O Si O Si Si O Si Si Si Si Si O Si Si O Si O Si O O O O O Si O O O O O O Si O O O O O O O Si O O Si O O O O O O Hf Hf Hf O O O Hf O O O O O Hf O O O Hf Hf Hf O O O Hf O O O O O Hf O O O O O O O Hf O O O O Hf O Hf O O Hf Hf O O O Hf O O O O O Hf O Hf Hf Hf Hf O Hf O O O Hf O Hf Sc O Bi O O O O Bi Sc O", "tags": "1010001011010010111101101000001110001111111110101111000010000010000101112211222121112211111212222121121221212212111112122111222222211112111222211111111111", "positions_angstrom": [[8.284, 9.198, 9.913], [10.096, 2.97, 6.122], [1.157, 9.818, 11.253], [10.276, 7.886, 8.246], [8.275, 9.634, 7.602], [0.673, 5.413, 7.364], [8.427, 0.033, 16.62], [6.567, 9.819, 5.457], [1.366, 6.664, 9.827], [0.21, 5.404, 16.376], [7.968, 6.648, 6.471], [7.348, 5.048, 12.869], [10.433, 0.871, 7.667], [6.603, 4.826, 8.463], [6.556, 6.373, 12.265], [10.237, 1.318, 6.112], [2.637, 4.881, 13.721], [9.326, 4.537, 14.251], [5.178, 1.936, 10.062], [6.553, 7.708, 15.651], [8.426, 7.992, 5.615], [10.284, 9.367, 11.898], [8.672, 3.016, 17.872], [3.906, 7.888, 8.021], [3.098, 6.076, 11.474], [9.047, 0.356, 5.488], [1.273, 0.52, 8.498], [5.052, 3.951, 6.642], [8.095, 9.594, 5.989], [8.754, 8.41, 8.554], [9.586, 3.804, 19.014], [2.655, 7.371, 10.598], [1.44, 2.248, 10.892], [2.573, 0.771, 5.958], [4.541, 2.48, 7.092], [5.128, 10.182, 6.122], [6.244, 5.956, 10.731], [10.078, 4.079, 15.586], [7.651, 0.192, 10.381], [7.828, 7.406, 12.281], [6.74, 4.59, 10.044], [8.262, 4.206, 10.501], [2.099, 4.983, 12.197], [2.335, 3.449, 11.554], [6.776, 8.182, 17.232], [2.347, 10.496, 7.394], [8.553, 1.494, 9.899], [4.578, 6.407, 7.872], [9.195, 2.986, 9.947], [10.441, 2.836, 10.953], [5.256, 6.684, 13.109], [5.925, 3.294, 10.533], [7.896, 7.128, 8.04], [5.435, 1.147, 6.804], [3.135, 2.264, 6.296], [9.962, 4.317, 7.084], [6.182, 0.659, 9.774], [4.354, 2.448, 8.699], [2.32, 7.533, 7.782], [6.473, 6.124, 6.114], [8.878, 5.3, 6.361], [1.109, 0.936, 5.277], [3.825, 8.07, 9.653], [0.96, 6.769, 8.258], [9.624, 3.639, 8.531], [4.681, 8.892, 7.008], [5.628, 5.337, 7.265], [1.745, 1.854, 9.334], [3.78, 10.468, 5.198], [7.603, -0.028, 11.982], [0.574, 5.434, 12.136], [1.023, 9.902, 9.624], [5.644, 5.359, 20.741], [6.899, 1.857, 22.322], [7.15, 4.247, 14.677], [6.835, 0.455, 15.36], [8.367, 5.361, 20.928], [5.645, 1.858, 20.74], [5.607, 0.108, 22.697], [3.505, 5.327, 18.382], [5.605, 7.114, 22.697], [6.885, 10.165, 18.878], [8.627, 3.904, 16.496], [1.735, 4.015, 18.522], [0.352, 3.61, 22.689], [9.483, 7.109, 21.215], [3.945, 5.383, 16.551], [9.528, 7.183, 18.96], [5.169, 4.089, 14.342], [3.453, 9.344, 15.266], [8.73, 9.187, 13.072], [6.901, 8.856, 22.322], [4.793, 0.226, 14.356], [3.119, 1.86, 20.936], [5.647, 8.854, 20.739], [9.482, 3.609, 21.214], [0.353, 0.109, 22.69], [7.236, 8.892, 14.72], [8.369, 8.858, 20.928], [4.393, 3.478, 18.984], [3.564, 9.138, 17.225], [4.231, 7.112, 21.227], [9.806, 1.91, 17.544], [8.049, 7.107, 22.745], [2.794, 3.609, 22.749], [1.858, 6.663, 18.295], [5.606, 3.612, 22.697], [9.392, 0.141, 14.294], [8.046, 3.609, 22.741], [1.644, 8.858, 22.322], [9.804, -0.064, 19.153], [0.352, 7.109, 22.69], [0.127, 8.924, 16.808], [1.666, 0.8, 17.749], [4.082, 5.949, 14.617], [1.585, 0.844, 11.745], [0.889, 2.219, 18.748], [0.395, 5.353, 20.733], [4.425, 7.1, 19.076], [1.645, 5.357, 22.321], [6.9, 5.359, 22.322], [6.967, 6.16, 15.452], [4.308, 0.148, 19.177], [7.156, 2.233, 14.676], [9.482, 0.11, 21.216], [3.117, 8.862, 20.936], [2.793, 0.11, 22.752], [3.118, 5.361, 20.935], [0.392, 1.857, 20.734], [8.048, 0.108, 22.744], [4.233, 0.11, 21.228], [4.959, 7.832, 15.397], [5.238, 8.924, 18.526], [8.525, 9.317, 18.185], [5.501, 1.752, 18.618], [4.233, 3.612, 21.225], [1.758, -0.14, 15.103], [0.006, 0.616, 15.806], [7.226, 2.696, 18.355], [0.394, 8.854, 20.734], [8.365, 1.858, 20.928], [1.646, 1.859, 22.321], [2.791, 7.109, 22.75], [0.232, 5.649, 18.543], [9.358, 5.95, 12.815], [9.85, 7.507, 14.036], [1.572, 9.195, 18.464], [2.505, 7.544, 14.84], [4.342, 1.53, 11.401], [0.37, 2.697, 15.442], [2.232, 8.631, 11.559], [4.094, 2.122, 13.416], [0.628, 7.396, 15.47], [5.616, 0.884, 16.827]]}, "run_times": ["melt and quench of 2 cells with the learned potential PET-MAD, 64 runs (154 atoms): 2,175 to 4,203 s each on 4 vCPUs (AMD EPYC, Intel Xeon).", "r²SCAN relaxation, 128 runs (154 atoms): 75 to 1,168 s each on 16 vCPUs (AMD EPYC, Intel Xeon).", "HSE06 single point, 4 runs (154 atoms): 345 to 671 s each on 16 vCPUs (AMD EPYC, Intel Xeon)."]}